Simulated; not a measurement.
{"formula": "CsSeO2F", "space_group": "P2_1/m", "property": "orbital make-up of the electronic states", "method": {"name": "r²SCAN+rVV10, with Löwdin's projections of the states", "program": "our DFT code", "known_error": "In our tests on 61 crystals, our DFT code and VASP agreed within 0.05 eV on a centre and 1 point on a share nine times in ten, but another choice of orbitals often changes a share by 10 to 60% of itself, and typically moves a centre by 0.1 eV, or by 0.3 for an early metal's d and 0.7 for a metal's p."}, "notes": ["Our DFT code projects the states on free atoms' orbitals, made orthogonal by Löwdin's method, and our own script averages over energy, so counts and shares are approximate.", "A shell's centre is the mean energy of the middle 80% of its filled states, over all its element's atoms, and its marks are the means around their 10% and 90% points. Its count includes its share of the bonds, so a formally empty shell has one too.", "What a shell has below the lowest energy that is counted, as in the 2s bands of N, O and F, is left out, so its count can be short.", "Energies are from the valence-band top, and states are counted down to −12 eV, or −17 for Cs 5p. A shell may have gaps between its marks, so its centre is a mean and needn't be a level. Weight in a distant band can pull a mark far out, and the centre too.", "The shares of the highest filled and the lowest empty state are means over any states that are degenerate with them. Those within 0.3 eV can differ, since a flatter band nearby can outweigh that state.", "The rest of the states lies in shells that aren't named, such as most elements' outer s, or in no orbital, as between the atoms. Most metals' empty p shells aren't projected on, so their neighbours' counts and shares take in part of that weight.", "The empty d shell of Cs isn't projected on, so the other atoms' shares take in part of that weight.", "These states are calculated without spin–orbit coupling, which would split Cs 5p and Se 4p.", "The remaining notes are on the crystal's structure and ground state.", "The gap in r²SCAN+rVV10 is typically 20 to 30% too narrow, by our tests."], "caution": "The crystal's structure or ground state is in some doubt; see the notes after the results.", "structure": {"cell": {"a": 4.773, "b": 6.403, "c": 7.66, "beta": 111.13}, "sites": [["Cs", "2e", 0.1532, 0.25, 0.323], ["Se", "2e", 0.4401, 0.25, 0.8654], ["O", "4f", 0.3811, 0.0434, 0.7301], ["F", "2e", 0.0675, 0.25, 0.8995]], "relaxed_in": "r²SCAN+rVV10", "starting_structure": "a calculated one, made by putting other elements into a structure from the Materials Project or the Crystallography Open Database and relaxing it with the learned potential PET-OMat"}, "values": {"filled_shells": {"Cs 5p": {"electrons_per_atom": 6.0, "centre_eV": -5.74, "lower_mark_eV": -6.1, "upper_mark_eV": -4.5}, "Se 4p": {"electrons_per_atom": 2.1, "centre_eV": -4.38, "lower_mark_eV": -7.0, "upper_mark_eV": -1.3}, "O 2p": {"electrons_per_atom": 4.9, "centre_eV": -1.89, "lower_mark_eV": -5.3, "upper_mark_eV": -0.4}, "F 2p": {"electrons_per_atom": 5.6, "centre_eV": -3.6, "lower_mark_eV": -6.1, "upper_mark_eV": -2.0}}, "shares_within_0.3_eV_of_the_valence_band_top_percent": {"O 2p": 73, "Se 4p": 8, "F 2p": 5, "the rest": 14}, "shares_within_0.3_eV_of_the_conduction_band_bottom_percent": {"Se 4p": 55, "O 2p": 26, "F 2p": 8, "the rest": 10}, "shares_of_the_highest_filled_state_percent": {"O 2p": 69, "Se 4p": 9, "F 2p": 6, "the rest": 16}, "shares_of_the_lowest_empty_state_percent": {"Se 4p": 55, "O 2p": 27, "F 2p": 8, "the rest": 10}}, "ground_state": {"method": "r²SCAN+rVV10", "program": "our DFT code", "energy_above_hull_meV_per_atom": 31, "magnetic_order": "none"}, "notes_on_the_results": {"notes": ["The highest energy at which Cs 5p holds most of the states is −5.39 eV, with no empty range between that and the next filled states.", "The remaining notes are on the crystal's structure and ground state.", "The crystal lies 31 meV per atom above another structure of this formula, one from our own calculations in space group Cm."]}, "run_times": {"this_property": ["Our DFT code, r²SCAN+rVV10 single point with density of states (10 atoms, 96 k-points, 864-point k-mesh for the density of states): 42 s on 16 vCPUs (Intel Xeon)."]}}